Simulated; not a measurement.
{"formula": "Ca3MnGa3Ge2", "space_group": "P-62m", "property": "magnetocrystalline anisotropy and orbital moments", "method": {"name": "r²SCAN with spin–orbit coupling, in the projected form, by second variation, summed by tetrahedra", "program": "dft", "known_error": "On 20 ferromagnetic metals in our tests, given their measured structures and orders, it had the measured easy direction for 16 and the anisotropy constant within a factor of two for 10, but another order can reverse its sign. r²SCAN has no unique form for spins that can tilt. On 60 random magnets with small cells, in the DFT code but with smearing, older PAW data and coarser k-meshes, the spin–orbit part in its multicollinear form, which we trust less, differed from the projected form's by a median of 21%, and had the other sign for 6. In the projected form, second variation came within 10% of self-consistent runs for 56 of the 58 of those that had both."}, "notes": ["The anisotropy is for 0 K, and includes the dipolar energy. We haven't tested the orbital moments against measurements.", "The remaining notes are on the crystal's structure and ground state.", "r²SCAN can give a metal moments that are too large, or that the real one lacks, and can choose the wrong order."], "caution": "The crystal's structure or ground state is in some doubt; see the notes after the results.", "values": {"anisotropy_constant_MJ_per_m3": 0.072, "anisotropy_energy_meV_per_magnetic_atom": 0.084, "easy_axis": "[120]", "hard_axis": "a", "direction_is_clear_of_the_k_point_error": true, "orbital_moments_μB": {"spins along [120]": {"Mn": 0.013}, "spins along c": {"Mn": 0.01}}}, "structure": {"cell": {"a": 7.046, "c": 4.343}, "sites": [["Ca", "3f", 0.4284, 0, 0], ["Mn", "1a", 0, 0, 0], ["Ga", "3g", 0.7609, 0, 0.5], ["Ge", "2d", "1/3", "2/3", 0.5]], "relaxed_in": "r²SCAN", "starting_structure": "a calculated one from the Alexandria database"}, "ground_state": {"method": "r²SCAN", "program": "dft", "energy_above_hull_meV_per_atom": 106, "magnetic_order": "antiferromagnetic"}, "notes_on_the_results": {"notes": ["In the calculated order, spins are opposed in all of the Mn–Mn pairs at 4.34 Å. The real crystal's pattern can be another.", "Spin–orbit coupling is added to the collinear state by second variation. In r²SCAN the spin moments within atomic spheres are Mn ±3.87 μB.", "The easiest direction is [120]. Spins along c cost 0.084 meV per magnetic atom more, and along a, the hardest, 0.152. The barrier between the first two is K = 0.072 MJ/m³, to within about 0.006 from the k-points and how they are summed. The order has less symmetry than the crystal, and this is for the domain whose spins are reversed by the shortest step along [110] and kept by that along a.", "In meV per magnetic atom, the energy along c less that along [120] is made of +0.0384 from spin–orbit coupling in second variation with smearing, +0.0148 from removing the smearing and +0.0307 from the dipolar fields between the atoms (without a sample's shape). Half the change in each element's spin–orbit energy is Ca −0.0014, Mn +0.0454, Ga −0.0279, Ge +0.0196. That splits what two elements cause together equally between them, and would add up to the first part if second order were exact.", "Orbital moments are means over a site's atoms, projected on orthogonalised (Löwdin) atomic orbitals, in second variation, and positive where parallel to the atom's spin.", "The dipolar part is summed over the spin density of the run without spin–orbit coupling. It leaves out each atom's field on itself, taking an atom to be all the points that lie nearest to it. With touching spheres as the atoms, it would be +0.038 meV per magnetic atom, in place of +0.031.", "In its projected form, r²SCAN sees the spin density only along the direction that is being tested, so a tilt of the spins away from that direction has no exchange field.", "The finest k-mesh has 1,024 points. The directions' energies are summed on it by tetrahedra, which have no smearing but converge more slowly with the k-mesh. The density, the spin and orbital moments and the elements' shares have a Gaussian smearing of 0.1 eV. The PAW data and the cutoff, of 528 eV, are the defaults of the DFT code.", "The remaining notes are on the crystal's structure and ground state.", "A non-collinear magnetic order, of which none was calculated, is likely to be lower.", "In its magnetic order, a distortion shifts atoms by up to 0.01 Å, which is averaged out in the structure that is given."]}, "run_times": {"this_property": ["r²SCAN single point (18 atoms, 128 k-points, spin-polarised): 31 s on 8 vCPUs (Intel Xeon).", "NumPy and SciPy, dipolar sum over the spin density: 8 s on 8 vCPUs (Intel Xeon).", "r²SCAN single point with force-theorem magnetic anisotropy, continued from the converged state, 2 runs (18 atoms, 128 k-points, spin-polarised): 1.8 min and 8.6 min (1,024-point k-mesh for the non-self-consistent bands) on 8 vCPUs (Intel Xeon).", "Together these used 88 vCPU-minutes."]}}